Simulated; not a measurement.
{"step": "Al(CH3)3* → Al(CH3)2* + CH3*", "covered_by": "acac*, 3 in the cell, or 1.6 a nm²", "abbreviations": {"acac": "acetylacetonate, C5H7O2"}, "face": "θ-CuAl₂(001)", "about": "Part of a network of reactions for the thermal atomic layer deposition of CuAl2 on itself. The slab was cut from the crystal at rev-vdW-DF2's lattice (a = 6.044, c = 4.870 Å), and is 7.1 Å thick, with its lowest 55% of atoms held and Al outermost. In rev-vdW-DF2 it had the lowest surface energy of 29 endings of 9 low-index faces that aren't polar, each in its smallest cell, at chemical potentials midway between those of the film's equilibria with its two neighbouring solids. In rev-vdW-DF2's tests of this slab with Cl, CO and an adatom, a finer k-mesh than the energies' moved an energy of adsorption by up to 0.07 eV (5.8%), a wider cell (where the site was the same) by 0.02 eV (1.8%), and more held layers by 0.10 eV (8.0%), where the percentages are of those energies' mean size. The film is taken to be this form of the crystal, though it may grow in another, or be amorphous.", "method": "Plane-wave PAW DFT in our DFT code. rev-vdW-DF2 made the structures and vibrations, from starts that learned potentials proposed, and r²SCAN+rVV10, optB88-vdW and RPBE are single points on those structures. optB88-vdW is close kin to rev-vdW-DF2, so their agreement shows little. RPBE has no dispersion, so it binds large fragments too weakly, to the slab and to each other. A star marks what is adsorbed. Energies are electronic, with no zero-point energy unless they say so. PET-MAD ran with D3 dispersion. The slab is Al80Cu30, with its lowest 60 atoms held, in a cell of 1.83 nm² by 25 Å, with a dipole correction. Its k-mesh is 2×2 shifted for structures and 3×3 for energies, which are extrapolated from a Gaussian smearing of 0.2 eV. Each energy had a search for lower electronic states. rev-vdW-DF2's also tested for a magnet, and the other methods have spin only where it found one. In a bond or a structure the slab's atoms are marked (s) and the layer's (l), and z is from the slab's highest atom under the layer alone. Atoms count as bonded within 1.22 times the sum of their covalent radii plus 0.1 Å, and hollows of different stacking aren't told apart. Wavenumbers are with the slab held still, so by the reduced mass the stretch of a bond to one of its atoms is too low, by up to about half where that atom is much the lighter. The layer is held still too, so the stretch of a heavy atom's bond to one of its light atoms can be several times too low. The layer's copies are spectators, and whatever the equation names is added to them. Every structure has that same count, which stay whole on the slab but are arranged anew, and its energy is taken against the layer alone, as its own search arranged it, which needn't be the lowest way. What is added can squeeze the spectators into the rest of a small cell, which can cost more than on a wide face at this coverage. Only a metal atom that is added, bare or in a complex, may bond to spectators, and not if one of its ligands is their like. Any other bond to one counts as another species, and so as another step. Whether such a layer would form, or last at a process's temperature, isn't tested here. Each reactant and product is at its lowest found, in a cell of its own with the whole layer. But Al(CH3)3* was sought by landing the free molecule, so a lower form may lie behind a barrier. A path may pass through such a form, and the values still count from the given one.", "the_layer_alone_in_rev-vdW-DF2": {"copies_by_their_bonds": {"C to 1 Al; O to 2 Al (×2)": 2, "C to 1 Al; O to 1 Al; O to 2 Al": 1}, "it_rebuilds_the_face": "It moves atoms of the slab by up to about 0.9 Å."}, "search": "The learned potential PET-MAD began 18 scans and 40 guesses with the bonds half made, tried tops in 64 further arrangements of the spectators, and refined the lowest. DFT tried 3 of its lowest paths, and a lower one may exist. Moves between sites, of the spectators too, are taken to be faster than the step.", "known_errors": ["Against 15 barriers of small molecules on Ru, Rh, Ir and NiAl, derived from measurements (three are those of functionals that match molecular beams, one of them RPBE), the mean absolute error was 0.41 eV (46% of the mean size) in rev-vdW-DF2, 0.50 (55%) in r²SCAN+rVV10, 0.35 (39%) in optB88-vdW and 0.16 (18%) in RPBE. On average rev-vdW-DF2 put the 7 from the gas 0.56 eV (77%) too low, the 5 splittings on the surface 0.29 eV (31%) too low and the 3 recombinations 0.28 eV (22%) too high. In rev-vdW-DF2, 29 differences between them of over 0.2 eV (0.87 on average) were 58% off, and 86% had the right sign. So rev-vdW-DF2 missed our pass mark (0.2 eV and 25%, with differences under 50% off and 85% right in sign). RPBE met it. Trends between faces are barely tested. No measured case had a halogen, a precursor or a large ligand, or was on Mo or a silicide.", "In all 26 whole reactions that were checked against tabulated enthalpies (of metal halides, carbonyls and RuO₄), all four methods put the way from the gaseous precursor to the film too far uphill, by a mean 1.6 to 1.9 eV a molecule (47% to 57% of the mean size). Their spread doesn't show this error, and how it's shared among the steps is unknown.", "That check is of clean faces. Among spectators only two values were checked, water's binding among O on Ru and CO's barrier to burning among O on Rh (with 0.44 of a layer, against the measured 0.5), and the mean absolute error was 0.18 eV (20% of the mean size) in rev-vdW-DF2, 0.33 (37%) in r²SCAN+rVV10, 0.18 (21%) in optB88-vdW and 0.27 (30%) in RPBE. These are too few for a pass.", "A lower arrangement may exist. A fragment that is no step's reactant has seldom had such a start.", "Of 161 random states and tops on covered faces, a search twice as long from another seed found one lower by over 0.1 eV for 29 (18%), by 1.12 eV at most, and only a higher one for 25. It found one for 1 of the 2 that had none.", "In 14 random cases with no spin in the narrower cells, VASP's r²SCAN+rVV10 gave the saddles' heights over their two ends within 0.008 eV of this program's on average (1.0% of their mean size), and 0.04 eV at worst."], "outcome": "The top is a saddle that was converged on DFT's forces, with a negative curvature along its mode. DFT relaxations from its two sides gave the structures before and after it. Those could stop at 0.05 eV/Å, so either may be a shelf and no true minimum.", "top_above_the_reactants_eV": {"covered": {"rev-vdW-DF2": 0.35, "r²SCAN+rVV10": 0.29, "optB88-vdW": 0.51, "RPBE": 0.34, "range": "0.22 eV, 59% of their mean size (0.22 eV without RPBE)"}, "clean": {"rev-vdW-DF2": 0.16, "r²SCAN+rVV10": 0.1, "optB88-vdW": 0.23, "RPBE": 0.29}}, "top_above_the_free_molecule_eV": {"covered": {"rev-vdW-DF2": -0.7, "r²SCAN+rVV10": -0.84, "optB88-vdW": -0.72, "RPBE": 0.41, "range": "1.25 eV, 187% of their mean size (0.14 eV without RPBE)", "signs": "differ, but only by RPBE's"}, "clean": {"rev-vdW-DF2": -0.82, "r²SCAN+rVV10": -1.03, "optB88-vdW": -0.8, "RPBE": 0.08}}, "rise_of_the_top_from_the_clean_face_eV": {"rev-vdW-DF2": 0.12, "r²SCAN+rVV10": 0.2, "optB88-vdW": 0.08, "RPBE": 0.33, "range": "0.25 eV, 137% of their mean size (0.12 eV without RPBE)", "signs": "agree"}, "entrance": "PET-MAD pressed the molecule through the layer onto the slab and lifted it off in several ways, and DFT relaxed only the highest point of the lowest one or two, with the height of its centre held and springs that keep its bonds from stretching far, which can raise it. A point whose layer then moved by over 0.8 Å is passed over, so the easiest way in may be lower. It lay 5.0 Å from the slab, and at -0.12 eV against the free molecule in rev-vdW-DF2. So no clear barrier over the gas was seen, but the potential may hide one further in. The layer moved by up to 0.7 Å in that relaxation, so a point further in may lie higher.", "rates": {"about": "By transition-state theory, at kT/h over the highest in free energy of the top and the two sides, with no tunnelling, diffusion or count of equivalent paths. Where two fragments meet, a constant is per site, and is to be multiplied by both coverages. The adsorbate's atoms vibrate harmonically on a rigid slab, with imaginary modes and those under 50 cm⁻¹ raised to that, which understates the entropy of what is loosely bound. They leave out the layer's own vibrations and the entropy of its arrangements. The products apart have no energy here, so no rise to them is counted.", "°C": [200, 300, 400], "forward": {"rev-vdW-DF2_zero_point_change_to_the_top_eV": 0.01, "rev-vdW-DF2_prefactor_over_the_top_at_300_°C_per_s": "7.3e+11", "log10_rate_constant_per_s": {"rev-vdW-DF2": [8.0, 8.7, 9.1], "r²SCAN+rVV10": [8.6, 9.2, 9.6], "optB88-vdW": [6.3, 7.3, 8.0], "RPBE": [8.0, 8.7, 9.2], "range": [2.3, 1.9, 1.6], "range_without_RPBE": [2.3, 1.9, 1.6]}}, "from_the_gas": {"about": "Of an ideal gas that is trapped at every collision, and then either leaves or takes this step, on 15 sites a nm². It assumes a free way to where the path begins, which may be a ready hole in the layer, so the real chance may be orders of magnitude lower.", "collisions_per_site_and_s_at_10_Pa": [9500.0, 8600.0, 8000.0], "log10_chance_per_collision_if_the_way_in_is_free": {"rev-vdW-DF2": [-0.1, -0.4, -1.0], "r²SCAN+rVV10": [0.0, 0.0, -0.3], "optB88-vdW": [0.0, -0.3, -0.9], "RPBE": [-11.0, -10.0, -9.3], "range": [11.0, 10.0, 9.0], "range_without_RPBE": [0.1, 0.4, 0.7]}}}, "in_rev-vdW-DF2": {"apart": {"Al(CH3)3*": "no bond to the slab; Al to a spectator's O"}, "along_the_path": {"before": {"eV_against_the_top_on_the_structures_mesh": -0.07, "parting_Al1–C6_Å": 2.17, "bonded": "Al to 3 Al and 1 Cu; C to 1 Al (×2)"}, "top": {"eV_against_the_top_on_the_structures_mesh": 0.0, "parting_Al1–C6_Å": 2.77, "bonded": "Al to 3 Al and 1 Cu; C to 1 Al"}, "after": {"eV_against_the_top_on_the_structures_mesh": 0.0, "parting_Al1–C6_Å": 3.0, "bonded": "Al to 3 Al and 1 Cu; C to 1 Al"}}, "at_the_top": {"bonds_to_the_slab_Å": {"Al1–Cu(s)": [2.59], "Al1–Al(s)": [2.78, 2.83, 2.97], "C6–Al(s)": [2.05]}, "own_bonds_Å": {"Al1–C2": 2.02, "Al1–C10": 1.98}, "bader_charge_e": -0.34, "bader_charges_e": {"Al1": 1.87, "C2": -0.72, "C6": -0.74, "C10": -0.69}, "work_function_eV": {"the_layer_alone": 3.51, "with_it": 3.72}, "wavenumbers_cm-1": "10i 72 89 114 117 132 145 154 197 214 237 265 419 527 561 573 615 617 642 663 691 1151 1161 1176 1374 1381 1388 1393 1396 1408 2898 2914 2929 2974 2987 2992 2999 3001 3026", "to_the_nearest_spectators_Å": ["H9–H(l) 2.29", "H12–H(l) 2.35", "H9–H(l) 2.62"], "structure_Å": "Al1 0.00 0.00 0.82; C2 -1.78 0.28 1.74; H3 -2.08 -0.61 2.31; H4 -1.51 1.07 2.46; H5 -2.66 0.64 1.19; C6 0.19 -2.66 1.55; H7 -0.59 -2.19 2.16; H8 1.18 -2.39 1.96; H9 0.08 -3.75 1.72; C10 1.46 0.26 2.14; H11 1.07 -0.03 3.13; H12 2.36 -0.34 1.94; H13 1.78 1.31 2.18; Cu(s) 0.35 -0.37 -1.72; Al(s) 0.20 -2.66 -0.49; Al(s) 0.32 2.10 -0.97; Al(s) -2.05 -0.70 -1.00; H(l) -1.57 -5.33 1.53; H(l) 4.63 0.27 1.98; H(l) 1.54 -5.82 2.36"}}, "notes": ["Al(CH3)3* is bound differently on the clean face (Al to 2 Al; C to 1 Al), so the two faces' values are of unlike states.", "Some of the clean face's values are from a cell of another width."], "notes_on_the_results": {"doubts": ["Al(CH3)3*, with the layer, moves an atom of the slab by about 0.98 Å, so it doesn't simply lie on the face as that was cut."]}, "run_times": ["a search for a fragment's layers with the learned potential PET-MAD (250 atoms): 6,349 s on 16 vCPUs (AMD EPYC).", "anneals by molecular dynamics, and relaxations with a learned potential, and not DFT (152 atoms): 134 s on one shared H100.", "relaxations with a learned potential, and not DFT (152 atoms): 2 s on one shared H100.", "rev-vdW-DF2 relaxation of a slab in our DFT code, 5 runs (152 atoms): 161 to 327 s each on 16 vCPUs (AMD EPYC, Intel Xeon).", "rev-vdW-DF2 single point on a slab in our DFT code, with a search for lower electronic states, 4 runs (152 to 165 atoms): 108 to 527 s each on 16 vCPUs (AMD EPYC).", "a search for a fragment's poses with the learned potential PET-MAD (123 atoms): 1,104 s on 16 vCPUs (AMD EPYC).", "a search for a step's saddles with the learned potential PET-MAD, 2 runs (123 to 165 atoms): 968 to 3,296 s each on 16 vCPUs (AMD EPYC).", "a search for a fragment's poses among spectators with the learned potential PET-MAD (165 atoms): 1,608 s on 16 vCPUs (AMD EPYC).", "rev-vdW-DF2 search for a saddle and its ends in our DFT code, with the learned potential PET-MAD choosing the steps (165 atoms): 2,327 s on 16 vCPUs (Intel Xeon).", "r²SCAN+rVV10 single point on a slab in our DFT code, with a search for lower electronic states, 2 runs (152 to 165 atoms): 207 to 223 s each on 16 vCPUs (AMD EPYC).", "optB88-vdW single point on a slab in our DFT code, with a search for lower electronic states, 2 runs (152 to 165 atoms): 89 to 90 s each on 16 vCPUs (AMD EPYC).", "RPBE single point on a slab in our DFT code, with a search for lower electronic states, 2 runs (152 to 165 atoms): 91 to 99 s each on 16 vCPUs (AMD EPYC).", "rev-vdW-DF2 force constants of an adsorbate by finite differences in our DFT code, 3 runs (165 atoms): 1,094 to 3,219 s each on 16 vCPUs (AMD EPYC, Intel Xeon)."]}